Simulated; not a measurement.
{"film": "amorphous In–Ga–Zn oxide (In:Ga:Zn = 4:1:1)", "defect": "an oxygen vacancy", "method": "Plane-wave PAW DFT in VASP 6.6.1, with the potentials In_d, Ga_d_GW, Zn, O and H, at 450 eV, in a periodic amorphous cell of about 72 metal atoms, made self-consistent at the one k-point (¼, ¼, ¼). Each run begins with a rough one in PBEsol, which in a charged cell gives a BRMIX warning, as it starts from neutral atoms. Every run is a single point at a structure that r²SCAN relaxed in our DFT code, in a cell that a learned potential had quenched. A defect's structure is a minimum from a search about one site. It needn't be the lowest there, nor its charge the stable one. The cell has one defect for about 100 O, and a uniform background cancels any charge. Its O are matched to the perfect film's by the least movement, which also names any vacant site, and a distance from the defect is from the nearest of that site and its H. The O K edge is the absorption of X-rays by one O's 1s electron, in the dipole approximation, as the mean of three polarisations. The cell is made self-consistent, without spin, with a whole 1s electron or half of one taken from that O and from the cell, in the meta-GGA r²SCAN or LAK. With that density held, the empty levels are found at four special k-points. A line's energy is its level, plus the cost in total energy of the whole hole in the same functional, plus one constant for each method, which puts crystalline ZnO's highest peak at 537.6 eV, the median of seven published spectra, which span 1.1 eV. Lines are Gaussians, 1 eV wide at half height, and there are no vibrations or excitations of a second electron. Everything is for 528 to 548 eV. The edge is where the cross-section first reaches 0.25 Mb, the mean energy is weighted by it, and a peak is a maximum that stands out by 3% of the highest. An initial-state shift is the depth of r²SCAN's 1s level with no hole, less the mean in the perfect cell. For that, the levels of the half of the atoms that lie furthest from the defect are aligned with the perfect cell's. The O is the hydroxyl's, or at a vacancy the one within 4 Å whose level the vacancy changes most, up or down. It's compared with the O at the same site of the perfect film. A film's spectrum would be the mean over all its O. The initial-state shifts aren't corrected for the charged defect's periodic images or background. In, Ga and Zn count as bonded to O within 2.65, 2.35 and 2.5 Å, and to H within 2.45, 2.2 and 2.25, and H to O within 1.3.", "film's_making": "The film is modelled by 7 cubic, periodic and stoichiometric cells of 174 atoms, with no surface and no hydrogen of their own. A learned potential cooled each from a melt, at 10 K/ps from 1,900 to 700 K, at no pressure. 1 more of this film's cells was dropped for beginning to crystallise. r²SCAN relaxed the cells to zero pressure, though a cube keeps a shear stress of about 1 GPa, and aged them: it put a vacancy (neutral, and +2) or a proton at each O, or a hydride beside each metal atom, relaxed, undid that and relaxed again, and kept any form that was over 0.04 eV lower with no O–O or metal–metal bond. A wider search can still find lower ones. A sputtered or ALD film isn't made so, and its structure may differ.", "known_errors": "At three sites in r²SCAN with a whole hole, a 3×3×3 mesh in place of the four k-points changed the cross-section by 1% on average, and moved the edge and peaks by at most 0.1 eV, though a faint peak can come or go. No larger cell was tried, and no second code has repeated a spectrum.", "lab_check": "Six measured peaks of crystalline β-Ga₂O₃, In₂O₃ and Mg(OH)₂ were compared with our nearest ones. On the scale that we had fixed beforehand, from the highest peaks of ZnO and MgO, r²SCAN's with a whole hole were 1.0 eV off on average, or 30% of the peaks' spacing, which misses our bar of 15%. That matched different peaks of MgO, so after seeing the spectra we set the scale here on ZnO alone. On it the miss is 0.5 eV (15%) with a whole hole in either functional, which is no fresh test. Half a hole does as well on the oxides, but gives no separate first peak in the hydroxide. The heights weren't checked, and we found no measured spectrum of a film like these or of a defect.", "series": "O K edges: oxygen vacancies in amorphous In–Ga–Zn oxide (In:Ga:Zn = 4:1:1)", "cell": {"name": "cell 6, site 170", "atoms_with_no_defect": "In48 Ga12 Zn12 O102", "side_Å": 13.17, "film's_density_g/cm³": 6.37}, "charge": "+2", "metals_about_the_vacant_site_in_the_perfect_film": "In3", "atoms_within_4_Å_of_the_defect_or_described_below,_by_their_numbers_in_this_cell,_xyz_in_Å": "the vacant site: 0.00 0.00 0.00; In 2: 1.19 -1.74 0.81; O 147: -1.62 1.57 0.68; In 45: -2.13 0.64 -1.22; O 127: -0.83 -0.53 -2.40; O 110: 2.02 0.03 1.67; In 40: 0.30 2.04 1.83; O 119: -0.79 -2.04 1.69; In 25: -2.06 -0.41 2.15; O 155: 2.15 -2.01 -1.00; O 89: -3.01 -0.74 0.20; O 111: -0.80 2.26 -1.99; In 28: 0.64 0.74 -2.98; O 92: -0.46 0.60 3.10; O 122: 2.42 0.93 -1.99; O 134: 0.91 3.18 0.29; Zn 71: 2.30 2.35 -0.81; O 164: 0.08 -3.70 -0.18; Ga 53: -0.55 3.63 -0.78; Zn 61: 1.57 0.12 3.63", "O": "atom 127", "is": "the most changed O within 4 Å", "neighbours_(and_how_many_O_each_metal_has)": "In at 2.03 Å (5 O), In at 2.11 Å (5 O), In at 2.19 Å (4 O)", "from_the_defect_Å": 2.59, "in_the_perfect_film": "In at 2.00 Å (5 O), In at 2.12 Å (5 O), In at 2.15 Å (6 O)", "moved_from_there_Å": 0.34, "initial-state_shift_in_r²SCAN_eV": -0.22, "of_which_the_change_from_the_perfect_film_eV": 0.59, "absorption_in_the_perfect_film": {"cross-section_in_Mb_at_every_0.5_eV_from_528_eV": {"r²SCAN, whole hole": "0.00 0.00 0.00 0.02 0.05 0.13 0.28 0.45 0.66 0.78 0.78 0.73 0.61 0.53 0.55 0.61 0.61 0.56 0.56 0.66 0.83 0.86 0.74 0.60 0.53 0.46 0.40 0.36 0.37 0.33 0.30 0.34 0.37 0.40 0.45 0.50 0.50 0.46 0.39 0.38 0.38", "r²SCAN, half a hole": "0.00 0.00 0.01 0.03 0.07 0.15 0.26 0.44 0.65 0.81 0.91 0.84 0.71 0.65 0.65 0.68 0.64 0.58 0.60 0.77 0.98 1.02 0.91 0.80 0.74 0.63 0.53 0.49 0.41 0.35 0.36 0.39 0.42 0.46 0.53 0.58 0.56 0.48 0.45 0.45 0.44", "LAK, whole hole": "0.00 0.00 0.00 0.02 0.06 0.15 0.29 0.46 0.65 0.74 0.75 0.73 0.64 0.56 0.55 0.60 0.59 0.53 0.53 0.63 0.79 0.80 0.68 0.56 0.51 0.46 0.40 0.37 0.37 0.33 0.31 0.34 0.38 0.41 0.46 0.49 0.48 0.43 0.38 0.37 0.37"}, "peaks_in_eV_(and_Mb)": {"r²SCAN, whole hole": "532.7 (0.79), 535.7 (0.63), 538.3 (0.87), 545.7 (0.51)", "r²SCAN, half a hole": "533.0 (0.91), 535.5 (0.68), 538.3 (1.03), 545.7 (0.59)", "LAK, whole hole": "533.1 (0.75), 535.7 (0.61), 538.2 (0.82), 545.6 (0.49)"}, "edge_eV": {"r²SCAN, whole hole": 530.92, "r²SCAN, half a hole": 530.95, "LAK, whole hole": 530.87}, "mean_energy_eV": {"r²SCAN, whole hole": 538.53, "r²SCAN, half a hole": 538.64, "LAK, whole hole": 538.49}}, "absorption_with_the_defect": {"cross-section_in_Mb_at_every_0.5_eV_from_528_eV": {"r²SCAN, whole hole": "0.00 0.00 0.00 0.01 0.05 0.14 0.30 0.52 0.76 0.91 0.83 0.70 0.60 0.56 0.58 0.64 0.70 0.69 0.68 0.69 0.68 0.64 0.59 0.54 0.46 0.40 0.34 0.29 0.26 0.29 0.30 0.32 0.37 0.42 0.44 0.44 0.44 0.42 0.39 0.39 0.41", "r²SCAN, half a hole": "0.00 0.00 0.01 0.03 0.07 0.17 0.32 0.51 0.74 0.88 0.92 0.85 0.73 0.71 0.74 0.76 0.76 0.72 0.75 0.87 0.96 0.86 0.76 0.66 0.59 0.51 0.42 0.35 0.34 0.33 0.34 0.39 0.43 0.46 0.48 0.50 0.49 0.44 0.43 0.44 0.46", "LAK, whole hole": "0.00 0.00 0.00 0.01 0.06 0.16 0.34 0.55 0.76 0.86 0.78 0.71 0.64 0.59 0.58 0.63 0.70 0.67 0.64 0.64 0.62 0.58 0.55 0.52 0.44 0.39 0.34 0.28 0.26 0.29 0.30 0.32 0.37 0.42 0.43 0.43 0.42 0.40 0.38 0.38 0.41"}, "peaks_in_eV_(and_Mb)": {"r²SCAN, whole hole": "532.5 (0.91), 536.1 (0.71), 545.9 (0.44)", "r²SCAN, half a hole": "532.9 (0.92), 535.7 (0.77), 537.9 (0.96), 545.6 (0.50)", "LAK, whole hole": "532.4 (0.86), 536.1 (0.70), 544.9 (0.43)"}, "edge_eV": {"r²SCAN, whole hole": 530.86, "r²SCAN, half a hole": 530.78, "LAK, whole hole": 530.79}, "mean_energy_eV": {"r²SCAN, whole hole": 538.23, "r²SCAN, half a hole": 538.28, "LAK, whole hole": 538.17}}, "change_from_the_perfect_film_eV": {"edge": {"r²SCAN, whole hole": -0.06, "r²SCAN, half a hole": -0.17, "LAK, whole hole": -0.08}, "mean energy": {"r²SCAN, whole hole": -0.29, "r²SCAN, half a hole": -0.36, "LAK, whole hole": -0.33}}, "run_times": ["r²SCAN ground state, with core levels and field gradients, in VASP, 2 runs (173 to 174 atoms): 767 to 996 s each on 16 vCPUs (AMD EPYC).", "r²SCAN single point with a core hole, and its absorption at that density, in VASP, 2 runs (173 to 174 atoms): 2,340 to 2,567 s each on 16 vCPUs (AMD EPYC, Intel Xeon).", "r²SCAN single point with half a core hole, and its absorption at that density, in VASP, 2 runs (173 to 174 atoms): 1,995 to 2,133 s each on 16 vCPUs (Intel Xeon).", "LAK single point with a core hole, and its absorption at that density, in VASP, 2 runs (173 to 174 atoms): 2,502 to 2,691 s each on 16 vCPUs (AMD EPYC).", "LAK ground state, with core levels and field gradients, in VASP, 2 runs (173 to 174 atoms): 634 to 721 s each on 16 vCPUs (AMD EPYC, Intel Xeon)."]}